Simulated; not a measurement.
{"formula": "HgZn3(CO3)4", "space_group": "R32", "property": "Bader charges", "method": {"name": "r²SCAN, with Bader's analysis of the density", "program": "our DFT code", "known_error": "In our tests on over 100 crystals, our DFT code's and VASP's mean charges of an element differed by 0.01 e in the median, and by about 0.3 e at most, in perchlorates, where our DFT code's match a calculation with all the electrons."}, "notes": ["A Bader charge is not an oxidation state: in a salt it's usually smaller, and in an alloy it also counts how the atoms share the space.", "Our own script averages the atoms' charges, and gives any maximum of the density on a bond between two like atoms of a non-metal or metalloid to those atoms.", "The values leave out spin–orbit coupling.", "The remaining notes are on the crystal's structure and ground state.", "The gap in r²SCAN is typically 20 to 30% too narrow, by our tests."], "structure": {"cell": {"a": 9.553, "c": 7.767}, "sites": [["Hg", "3a", 0, 0, 0], ["Zn", "9d", 0.5384, 0, 0], ["C", "3b", 0, 0, 0.5], ["C", "9e", 0.46, 0, 0.5], ["O", "9e", 0.5939, 0, 0.5], ["O", "9e", 0.8654, 0, 0.5], ["O", "18f", 0.0072, 0.2061, 0.1802]], "relaxed_in": "r²SCAN", "starting_structure": "a calculated one from the Alexandria database"}, "values": {"mean_charges_e": {"Hg": 1.23, "Zn": 1.47, "C": 2.38, "O": -1.27}, "mean_basin_volumes_Å3": {"Hg": 17.4, "Zn": 8.8, "C": 2.9, "O": 12.4}}, "ground_state": {"method": "r²SCAN", "program": "our DFT code", "energy_above_hull_meV_per_atom": 14, "magnetic_order": "none"}, "run_times": {"this_property": ["Our DFT code, r²SCAN single point with Bader charges (20 atoms, 176 k-points): 49 s on 4 vCPUs (Intel Xeon)."]}}